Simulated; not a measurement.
{"title": "A matched pair for the selective deposition of Ru: Ru(EtCp)₂, with NMe₃ as the inhibitor, on Ru(0001) and on Si₃N₄", "precursor": "Ru(EtCp)₂ [bis(ethylcyclopentadienyl)ruthenium]", "inhibitor": "NMe₃ [trimethylamine]", "co-reactant": "H₂ [hydrogen]", "series": ["Selective deposition: Ru(EtCp)₂ [bis(ethylcyclopentadienyl)ruthenium], after each inhibitor, on two surfaces. The first is bare Ru(0001), and the second is amorphous Si₃N₄ with 4.3 NH₂ and 4.3 NH per nm²"], "method": "Plane-wave PAW DFT, on periodic slabs. Learned potentials quenched any glass and proposed the poses and paths, and r²SCAN+rVV10 refined the lowest, so it gives the structures, bond lengths and charges. The other functionals' energies are single points on those structures, with hybrids only where the slab has a gap. A lower pose or path may exist, and only a few sorts of first reaction were searched. On a layer those were up to three sorts at what is left of the surface, and one attack on the inhibitor.", "known_errors": "Such calculations failed our test of whether they predict a measured selectivity. A kinetic rule, which we fixed beforehand, turned their energies into a call of growth on one surface, on the other, or with no selectivity. It was right for 22 of 50 published cases (44%), where always saying “no selectivity” is right for 25. Of the 25 selective cases it got 6 and had 3 backwards, and it called 9 of the other 25 selective. Where all the functionals agreed it was right for 19 of 38. On 24 further cases it got 11, as does that same guess. This tests the slabs, the energies and that rule together, and says nothing of any one energy's accuracy. The simpler comparisons of rates that are given here weren't tested themselves, and neither they nor the methods' agreement should be read as a forecast of whether or where a film grows. Each surface is one small, ideal patch, which is taken to stay as it is. A rate is that of the most reactive site that was found, however scarce, so a face with few such sites can seem as reactive as one with many. Steps, grain boundaries, dirt, later reactions, the precursor's decomposition in the gas and the growth of nuclei are left out, so a ratio of first steps' rates isn't a film's selectivity. This method's transition states missed our check against measurements: r²SCAN+rVV10 put 18 of 19, mostly of small molecules on silicon and metals, lower against the gas than experiments do, and was off by 0.38 eV on average (76% of their mean size, or 3.7 decades in a rate at 250 °C), and rev-vdW-DF2 by 0.30 eV (59%). A second check judged r²SCAN+rVV10's mean errors by pass marks that we fixed beforehand. Its measurements are mostly of small molecules, and its desorptions mostly of weakly bound ones, near 200 K. The 55 free-energy barriers to desorption from metals were 22% off, mostly too high, which passes, but is no better than guessing one value for all (rev-vdW-DF2 was 30% off, mostly too low, and misses). Without Au and Ag r²SCAN+rVV10's error is 32%, which would miss. The 31 on bare oxides and graphite were 18% off, which passes (rev-vdW-DF2 was 29% off, and misses). The 20 prefactors of desorption were 1.5 decades off, mostly too high, which only just passes, but is no better than guessing one value for all. The 16 free-energy barriers to a first reaction on metals were 26% off, mostly too low, which misses (rev-vdW-DF2 was 26% off, mostly too low, and misses). The 14 free-energy barriers to a layer's decomposition on metals were 51% off, mostly too high, which misses, and is no better than guessing one value for all (rev-vdW-DF2 was 50% off, and misses). The worst was four times too high, in a perfect layer that left its fragments no free site, and 3 more layers gave no value. The 10 chances that a precursor reacts at a collision were 4.2 decades off, too high in 8, which misses, and is no better than guessing one value for all (rev-vdW-DF2 was 4.0 decades off, too high in 8, and misses). About half of those references are our estimates from the dose that saturates a face, whereas the calculation is for its best site. The 12 chances that H₂ or CH₄ reacts at a collision with a metal were 1.6 decades off, too high in 12, which passes (rev-vdW-DF2 was 1.0 decades off, too high in 10, and passes). The 43 full layers' densities were 27% off, which misses. On metals the outcome was right for 42 of 43 molecules that react on heating, and 18 of 27 that leave whole, which misses. Another 5 of its slowest cases hadn't ended. No rate was checked for a precursor of Mo, Ru or Hf, on a native oxide, or for any precursor on a layer. The Si₃N₄ slab isn't in its lowest form. The values here count from the slab as it was prepared, unless they say otherwise.", "definitions": "Energies are electronic ones, in eV, with no zero-point term. A binding energy, a top and a reaction energy count from the surface and the molecule apart, and are negative where they lie lower. A reaction's top is its highest saddle, or what stands in for one, and its products may lie higher still. Its barrier is that top above the whole molecule's bound state, as it's given. No barrier was searched between that state and the gas or a path's start, so the desorption barrier is taken as the binding's size. A reaction's values are those of the site where its path was followed, and its product may lie lower at another. A table of the fastest reaction's rates takes each method's own fastest at each temperature. But on a layer each reaction's way in from the gas was followed too, and gives the top where it's the harder step. A layer's loss counts from the intact layer, with any co-reactant apart. It's that of one of the better-held molecules, so a weaker one may go sooner, and the last ones later. A method that has no value for it is given r²SCAN+rVV10's in the fates. Those and the uptakes are a freshly dosed layer's, before any co-reactant. A star marks what is bound to the surface, and ·H a molecule or ligand that has taken up a hydrogen.", "rates": {"about": "Rates are by transition-state theory, from each named method's energies on r²SCAN+rVV10's structures, with a value for each temperature. The spread is the range of the methods' logarithms. rev-vdW-DF2 and optB88-vdW are close kin, so their agreement shows little. Gases are ideal, with their translation, rigid rotation, symmetry number and spin. Calculated vibrations are r²SCAN+rVV10's harmonic ones, of the whole molecule and of the surface's light atoms that it engages. A small imaginary one counts as real, and any under 50 cm⁻¹ is raised to that. Estimated vibrations come from a rule of ours, which turns a gas's rigid motions into soft vibrations and is fitted to calculated ones, so their prefactors are only typical ones. On 919 calculated states, most of them outside that fit, it misses the free energy's thermal part by 12% on average (about 13-fold in a rate at 280 °C), and by far more with bulky ligands, so it's shifted to match a like calculated state where there is one. For a bulky precursor that is bonded or reacting on an insulator's layer, that shift instead comes from fits of ours to how tightly its structure is held, made on about 4,000 calculated states. With each face left out in turn, they miss those states' thermal part by 5% on average (about threefold in a rate at 250 °C). They're less sure in the most crowded states, and at a top that is no saddle. On a conductor's layer the same fits are used, and are less sure, since they were made on insulators. They're corrected there by half of their mean miss on the clean face, for that precursor or else for others. Every site is taken to cover 0.2 nm², to match the calculated one, to ignore its neighbours and to trap each molecule that strikes it while it's empty. Desorption follows from that by detailed balance. “At once” marks a constant over kT/h, about 10¹³ s⁻¹, where this theory fails and no spread is given. A reaction's rate is how fast an unreacted site is converted for good, if that were its only reaction. A product can fall back until its by-product leaves, or until a further step uses it up, which is assumed to take a second. Only the time that a site spends unreacted is counted, so a rate can exceed that step's. A layer's group that leaves as a molecule counts as lost only once it's in the gas. An H atom that splits off an arriving molecule on a metal is assumed not to return. The rate includes the wait for a molecule, so it can't exceed the collisions, and methods that all reach that limit may still differ on the barrier. Tunnelling, other conformers and a weakly bound molecule's free gliding are left out, so the spread isn't the whole error. These are single steps on an ideal face, and not rates of growth.", "celsius": [150, 250, 350], "pressures_Pa": {"precursor": 10, "inhibitor": 100, "co-reactant": 100}}, "surfaces": {"Ru(0001)": {"is": "bare Ru(0001)", "work_function_eV": {"r²SCAN+rVV10": 5.15}}, "Si₃N₄": {"is": "amorphous Si₃N₄ with 4.3 NH₂ and 4.3 NH per nm²", "note": "This is one patch of 1.2 nm² of one glass, whose sites differ from each other and from other patches'. Its top has tetrahedra that share an edge, which may be unusually reactive.", "slab's_band_edges_from_the_vacuum_eV": {"r²SCAN+rVV10": {"highest_filled": -4.53, "lowest_empty": -0.76}, "HSE06-D3(BJ)": {"highest_filled": -5.15, "lowest_empty": -0.75}}}}, "precursor_on_the_clean_surfaces": {"Ru(0001)": {"cell": "1.01 nm², 64 atoms before the gas, 3×3 k-points and 510 eV", "doubts": ["Some of these results are doubtful; see the notes after them."], "whole_molecule": {"held_by": "3 bonds between its Ru and the face's Ru and 5 bonds between its C and the face's Ru", "shortest_distances_Å": {"its Ru to the face's Ru": 2.56, "its C to the face's Ru": 2.14}, "its_most_stretched_bond": "Ru–C, by 114%", "bader_charge_of_the_bound_molecule_e": -0.38, "binding_energy_eV": {"r²SCAN+rVV10": -3.15, "rev-vdW-DF2": -2.7, "optB88-vdW": -2.62, "spread": "0.53 eV (17%)"}, "vibrations": "calculated", "desorption": {"log10_prefactor_per_second_at_250_C": 18.1, "log10_rate_constant_per_second": {"r²SCAN+rVV10": [-20.3, -13.0, -8.0], "rev-vdW-DF2": [-15.0, -8.6, -4.3], "optB88-vdW": [-14.0, -7.9, -3.7], "spread": [6.3, 5.1, 4.3]}}}, "fastest_reaction_by_r²SCAN+rVV10_at_250_C": {"equation": "Ru(EtCp)₂ → C₁₄H₁₇Ru* + H*, by C–H scission", "doubts": ["Its top is the highest structure on the lowest way through all that DFT's search calculated, and may be no true saddle.", "Some of these results are doubtful; see the notes after them."], "sort": "scission of one of its C–H bonds", "lengths_at_its_top_Å": {"C–H, parting": 1.44}, "bader_charge_of_the_gas's_atoms_at_its_end_e": -0.59, "barrier_eV": {"r²SCAN+rVV10": 0.21, "rev-vdW-DF2": 0.18, "optB88-vdW": 0.22, "spread": "0.04 eV (19%)"}, "reaction_energy_eV": {"r²SCAN+rVV10": -3.94, "rev-vdW-DF2": -3.44, "optB88-vdW": -3.31, "spread": "0.63 eV (16%)"}, "vibrations": "calculated", "log10_prefactor_per_second_at_250_C": 13.0, "notes_on_the_results": {"doubts": ["An approximate top stands in for its transition state, so its rate is rough.", "On its path the molecule comes near its periodic image, so the values include that contact."]}}, "log10_rate_of_the_fastest_reaction_per_site_per_second": {"r²SCAN+rVV10": [4.2, 4.1, 4.1], "rev-vdW-DF2": [4.2, 4.1, 4.1], "optB88-vdW": [4.2, 4.1, 4.1], "spread": [0.0, 0.0, 0.0]}, "other_reactions": [{"equation": "Ru(EtCp)₂ → Ru(EtCp)* + EtCp*", "no_result": "DFT followed it, but its top, its product or its rate was unsound, so its values are left out. As calculated it wasn't clearly faster than those that are given, though it might be."}], "notes_on_the_results": {"doubts": ["The bound molecule comes within 2.3 Å of its periodic image, so its energy includes that contact.", "The bound molecule has a bond far longer than in the gas (Ru–C, by 114%), so it's only loosely called whole. Its binding, and the barriers that count from it, are those of a molecule that has already opened or partly come apart."]}}, "Si₃N₄": {"cell": "1.16 nm², 105 atoms before the gas, 1×1 k-points and 510 eV", "doubts": ["Some of these results are doubtful; see the notes after them."], "whole_molecule": {"held_by": "no bond or hydrogen bond, going by distances", "shortest_distances_Å": {"its H to the face's Si": 2.65}, "bader_charge_of_the_bound_molecule_e": -0.01, "binding_energy_eV": {"r²SCAN+rVV10": -0.91, "rev-vdW-DF2": -0.8, "optB88-vdW": -1.08, "HSE06-D3(BJ)": -1.05, "ωB97M-V": -1.04, "spread": "0.28 eV (31%)"}, "vibrations": "calculated", "desorption": {"log10_prefactor_per_second_at_250_C": 17.6, "log10_rate_constant_per_second": {"r²SCAN+rVV10": [8.0, 9.8, 11.0], "rev-vdW-DF2": [9.3, 10.9, 12.0], "optB88-vdW": [6.0, 8.2, 9.7], "HSE06-D3(BJ)": [6.3, 8.5, 9.9], "ωB97M-V": [6.5, 8.6, 10.0], "spread": [3.3, 2.7, 2.3]}}}, "fastest_reaction_by_r²SCAN+rVV10_at_250_C": {"equation": "N–H* + Ru(EtCp)₂ → N–Ru(EtCp)* + EtCpH", "doubts": ["Some of these results are doubtful; see the notes after them."], "sort": "exchange of its EtCp with the face's N–H", "lengths_at_its_top_Å": {"N–H, parting": 1.43, "H–C, forming": 1.29, "Ru–N, forming": 2.11}, "barrier_eV": {"r²SCAN+rVV10": 2.53, "rev-vdW-DF2": 2.42, "optB88-vdW": 2.37, "HSE06-D3(BJ)": 2.73, "ωB97M-V": 3.03, "spread": "0.66 eV (26%)"}, "reaction_energy_with_the_by_product_in_the_gas_eV": {"r²SCAN+rVV10": 1.74, "rev-vdW-DF2": 1.67, "optB88-vdW": 1.47, "HSE06-D3(BJ)": 1.69, "ωB97M-V": 1.82, "spread": "0.35 eV (20%)"}, "desorption_barrier_of_the_by_product_eV": {"r²SCAN+rVV10": 0.66, "rev-vdW-DF2": 0.56, "optB88-vdW": 0.74, "HSE06-D3(BJ)": 0.54, "ωB97M-V": 0.48, "spread": "0.26 eV (39%)"}, "vibrations": "calculated", "log10_prefactor_per_second_at_250_C": 12.3, "notes_on_the_results": {"doubts": ["A stretch of its way has no located saddle, and a higher one may lie there.", "A path with a saddle 0.18 eV lower was passed over, for its poorer product or its other stages."]}}, "log10_rate_of_the_fastest_reaction_per_site_per_second": {"r²SCAN+rVV10": [-20.0, -16.4, -14.0], "rev-vdW-DF2": [-20.1, -16.5, -14.1], "optB88-vdW": [-16.2, -13.4, -11.4], "HSE06-D3(BJ)": [-20.8, -17.1, -14.5], "ωB97M-V": [-24.4, -20.1, -17.0], "spread": [8.2, 6.7, 5.6]}, "notes_on_the_results": {"doubts": ["The bound molecule comes within 2.7 Å of its periodic image, so its energy includes that contact."]}}}, "inhibitor_on_the_clean_surfaces": {"Ru(0001)": {"cell": "1.01 nm², 64 atoms before the gas, 3×3 k-points and 510 eV", "whole_molecule": {"held_by": "1 bond between its N and the face's Ru", "shortest_distances_Å": {"its N to the face's Ru": 2.28}, "bader_charge_of_the_bound_molecule_e": 0.07, "binding_energy_eV": {"r²SCAN+rVV10": -1.54, "rev-vdW-DF2": -1.28, "optB88-vdW": -1.32, "spread": "0.26 eV (17%)"}, "vibrations": "calculated", "desorption": {"log10_prefactor_per_second_at_250_C": 17.0, "log10_rate_constant_per_second": {"r²SCAN+rVV10": [-0.3, 3.0, 5.3], "rev-vdW-DF2": [2.8, 5.5, 7.3], "optB88-vdW": [2.3, 5.1, 7.0], "spread": [3.1, 2.5, 2.0]}}}, "fastest_reaction_by_r²SCAN+rVV10_at_250_C": {"equation": "NMe₃ → C₃H₈N* + H*, by C–H scission", "doubts": ["Some of these results are doubtful; see the notes after them."], "sort": "scission of one of its C–H bonds", "lengths_at_its_top_Å": {"C–H, parting": 1.51}, "bader_charge_of_the_gas's_atoms_at_its_end_e": -0.5, "barrier_eV": {"r²SCAN+rVV10": 0.67, "rev-vdW-DF2": 0.64, "optB88-vdW": 0.76, "spread": "0.12 eV (18%)"}, "top_eV": {"r²SCAN+rVV10": -0.87, "rev-vdW-DF2": -0.64, "optB88-vdW": -0.57, "spread": "0.30 eV (34%)"}, "vibrations": "calculated", "log10_prefactor_per_second_at_250_C": 12.8, "notes_on_the_results": {"doubts": ["By r²SCAN+rVV10 at 250 °C its H could return within a second, so its rate holds only if that H is carried off.", "Its reaction energy is that of a lower form of the product, to which no way was calculated."]}}}, "Si₃N₄": {"cell": "1.16 nm², 105 atoms before the gas, 1×1 k-points and 510 eV", "whole_molecule": {"held_by": "1 hydrogen bond between its N and the face's H", "shortest_distances_Å": {"its N to the face's H": 2.1}, "bader_charge_of_the_bound_molecule_e": 0.0, "binding_energy_eV": {"r²SCAN+rVV10": -0.56, "rev-vdW-DF2": -0.52, "optB88-vdW": -0.65, "HSE06-D3(BJ)": -0.62, "ωB97M-V": -0.6, "spread": "0.13 eV (23%)"}, "vibrations": "calculated", "desorption": {"log10_prefactor_per_second_at_250_C": 15.8, "log10_rate_constant_per_second": {"r²SCAN+rVV10": [10.4, 11.4, 12.1], "rev-vdW-DF2": [10.9, 11.9, 12.5], "optB88-vdW": [9.3, 10.6, 11.4], "HSE06-D3(BJ)": [9.8, 10.9, 11.7], "ωB97M-V": [10.0, 11.1, 11.9], "spread": [1.6, 1.3, 1.1]}}}, "fastest_reaction_by_r²SCAN+rVV10_at_250_C": {"equation": "NMe₃ → C₃H₉N*, with new covalent bonds, with further changes of bonds", "doubts": ["Some of these results are doubtful; see the notes after them."], "sort": "a reaction in which the face's N–Si bond parts", "lengths_at_its_top_Å": {"N–Si, parting": 2.61, "N–Si, forming": 2.3}, "bader_charge_of_the_gas's_atoms_at_its_end_e": 0.01, "barrier_eV": {"r²SCAN+rVV10": 1.23, "rev-vdW-DF2": 1.25, "optB88-vdW": 1.24, "HSE06-D3(BJ)": 1.33, "ωB97M-V": 1.24, "spread": "0.10 eV (8%)"}, "top_eV": {"r²SCAN+rVV10": 0.66, "rev-vdW-DF2": 0.73, "optB88-vdW": 0.59, "HSE06-D3(BJ)": 0.71, "ωB97M-V": 0.64, "spread": "0.14 eV (21%)"}, "vibrations": "calculated", "log10_prefactor_per_second_at_250_C": 11.2, "notes_on_the_results": {"doubts": ["By r²SCAN+rVV10 at 250 °C its product mostly falls back, so its rate rests on the assumed further step, and would be higher if that is quicker.", "Bonds other than its own changed too, and the energies include that."]}}}}, "inhibitor_layers": {"Ru(0001)": {"form": "a layer of C₃H₈N from NMe₃, held by C–Ru and N–Ru bonds (NMe₃ → C₃H₈N* + ½ H₂)", "molecules_in_the_cell": 5, "molecules_per_nm2": 3.2, "height_Å": 4.0, "bonds_to_the_face": {"C–Ru": {"for_each_molecule": 2.0, "mean_Å": 2.27}, "N–Ru": {"for_each_molecule": 1.0, "mean_Å": 2.25}}, "share_of_the_face_hidden_from_above": 0.82, "widest_opening_from_above_Å": 2.3, "widest_opening_with_one_missing_Å": 3.9, "energy_of_adding_the_first_eV": {"r²SCAN+rVV10": -1.31, "rev-vdW-DF2": -1.11, "optB88-vdW": -1.06, "spread": "0.25 eV (19%)"}}, "Si₃N₄": {"no_layer": "No layer was built, since by r²SCAN+rVV10 the whole molecule leaves within a second even at 100 °C, and no reaction that was found would leave a lasting product within an hour at 1 kPa and up to 400 °C."}}, "precursor_on_a_full_layer": {"Ru(0001)": {"cell": "1.57 nm², with 160 atoms in the slab and its layer, 2×2 k-points and a cutoff of 510 eV", "not_searched": ["The clean face's reaction Ru(EtCp)₂ → Ru(EtCp)* + EtCp* wasn't searched here.", "The products of an attack at the N that anchors the inhibitor, with a ligand going to the face's Ru didn't keep their bonds as DFT relaxed them."], "whole_molecule": {"held_by": "no bond or hydrogen bond, going by distances", "shortest_distances_Å": {"its H to an inhibitor's H": 2.04}, "height_of_its_Ru_above_the_undisturbed_layer's_highest_heavy_atom_Å": 3.0, "bader_charge_of_the_bound_molecule_e": -0.03, "binding_energy_eV": {"r²SCAN+rVV10": -0.83, "rev-vdW-DF2": -0.68, "optB88-vdW": -0.95, "spread": "0.27 eV (33%)"}, "vibrations": "estimated", "desorption": {"log10_prefactor_per_second_at_250_C": 18.2, "log10_rate_constant_per_second": {"r²SCAN+rVV10": [11.3, 12.4], "rev-vdW-DF2": [11.4, 12.8, "at once"], "optB88-vdW": [8.3, 10.2, 11.5]}}}, "fastest_reaction_by_r²SCAN+rVV10_at_250_C": {"equation": "Ru(EtCp)₂ → C₁₄H₁₇Ru* + H*, by C–H scission", "doubts": ["Some of these results are doubtful; see the notes after them."], "sort": "scission of one of its C–H bonds", "lengths_at_its_top_Å": {"C–H, parting": 1.58}, "barrier_eV": {"r²SCAN+rVV10": 1.31, "rev-vdW-DF2": 1.35, "optB88-vdW": 1.43, "spread": "0.12 eV (9%)"}, "top_eV": {"r²SCAN+rVV10": 0.47, "rev-vdW-DF2": 0.67, "optB88-vdW": 0.48, "spread": "0.20 eV (43%)"}, "reaction_energy_eV": {"r²SCAN+rVV10": -0.32, "rev-vdW-DF2": -0.05, "optB88-vdW": -0.22, "spread": "0.27 eV (84%)"}, "vibrations": "estimated", "log10_prefactor_per_second_at_250_C": 12.6, "notes_on_the_results": {"doubts": ["By r²SCAN+rVV10 at 250 °C its H could return within a second, so its rate holds only if that H is carried off.", "Its saddle wasn't followed down to the reactants and the products."]}}, "log10_rate_of_the_fastest_reaction_per_site_per_second": {"r²SCAN+rVV10": [-6.0, -5.2, -4.6], "rev-vdW-DF2": [-8.2, -7.0, -6.1], "optB88-vdW": [-6.0, -5.2, -4.7], "spread": [2.2, 1.8, 1.5]}}}, "precursor_on_a_layer_with_one_molecule_missing": {"Ru(0001)": {"cell": "1.57 nm², with 148 atoms in the slab and its layer, 2×2 k-points and a cutoff of 510 eV", "not_searched": ["No further reaction was searched, since in the learned potential the precursor reacts freely with the face itself."], "whole_molecule": {"held_by": "no bond or hydrogen bond, going by distances", "shortest_distances_Å": {"its H to an inhibitor's H": 2.04}, "height_of_its_Ru_above_the_undisturbed_layer's_highest_heavy_atom_Å": 2.7, "bader_charge_of_the_bound_molecule_e": -0.06, "binding_energy_eV": {"r²SCAN+rVV10": -0.98, "rev-vdW-DF2": -0.82, "optB88-vdW": -1.09, "spread": "0.27 eV (28%)"}, "vibrations": "estimated", "desorption": {"log10_prefactor_per_second_at_250_C": 18.2, "log10_rate_constant_per_second": {"r²SCAN+rVV10": [7.9, 9.9, 11.2], "rev-vdW-DF2": [9.8, 11.4, 12.5], "optB88-vdW": [6.6, 10.3]}}}, "fastest_reaction_by_r²SCAN+rVV10_at_250_C": {"equation": "Ru(EtCp)₂ → C₁₄H₁₇Ru* + H*, by C–H scission", "doubts": ["Some of these results are doubtful; see the notes after them."], "sort": "scission of one of its C–H bonds", "lengths_at_its_top_Å": {"C–H, parting": 1.48}, "barrier_eV": {"r²SCAN+rVV10": 0.41, "rev-vdW-DF2": 0.54, "optB88-vdW": 0.66, "spread": "0.25 eV (61%)"}, "top_eV": {"r²SCAN+rVV10": -0.57, "rev-vdW-DF2": -0.28, "optB88-vdW": -0.43, "spread": "0.29 eV (51%)"}, "reaction_energy_eV": {"r²SCAN+rVV10": -1.2, "rev-vdW-DF2": -0.84, "optB88-vdW": -1.02, "spread": "0.36 eV (30%)"}, "vibrations": "estimated", "log10_prefactor_per_second_at_250_C": 13.4, "notes_on_the_results": {"doubts": ["By r²SCAN+rVV10 at 250 °C its H could return within a second, so its rate holds only if that H is carried off."]}}, "log10_rate_of_the_fastest_reaction_per_site_per_second": {"r²SCAN+rVV10": [4.2, 4.1, 4.0], "rev-vdW-DF2": [3.7, 2.9, 2.3], "optB88-vdW": [4.2, 4.0, 3.5], "spread": [0.5, 1.2, 1.7]}}}, "comparison": {"about": "These are calculated steps on ideal slabs, and no forecast of whether or where a film grows, even where the methods agree. A rule that we built on such steps called 22 of 50 published cases of selective deposition rightly (44%), where always saying “no selectivity” gets 25. What follows comes from the same states as the rates above. The precursor's uptake is how often an empty site gains it for at least a second. Where the bound molecule stays that long, every collision is assumed to count, less any that a calculated saddle before that state turns back. Otherwise it's the collisions times the chance of its likeliest reaction that leaves its central atom there. It has a range where a product can fall back or carry that atom off, or where the whole molecule, if it ignored its neighbours, would fill most sites but leaves within a second, as the further step that uses that state up takes a second or no time. Where r²SCAN+rVV10 has a by-product leave within that second, its calculated exit is the further step, and gives no range. By our own criterion the inhibitor stays where a lone molecule takes the layer's form within 100 s at 100 Pa, and then can't return to the gas within a second. A form that loses an H to a metal, or an acidic one to a bare metallic nitride's N or a metal's adsorbed O (whose hop to the metal is assumed), stays instead unless it's over 0.2 eV uphill in free energy, with that H adsorbed or gone as H₂ at 0.1 Pa, and always where we lack the H's energy. The layer is then taken to be complete, unless heat removes one of its molecules, or takes one over the top of a scission on a metal (other than a β hydrogen's), within a second, which may only thin it, and the precursor then has no rate. Nor has it where a form that wouldn't last crosses such a top, or loses one of two fragments other than H, sooner than it returns to the gas. Otherwise, where no form stays the surface is taken to be clean, though a few molecules may still break there, and where only another form does, whose layer wasn't calculated, the precursor has no rate. A layer is full by our own cut-off on what a further molecule gains, and a missing molecule's site is as it was before the inhibitor came. Further bonds, cross-links and reactions of a molecule's leftover ligands are left out, and only a few sorts of loss were searched. A form that has given off a by-product is assumed not to return, though on a hydroxylated oxide it might, by taking a neighbouring OH's proton.", "the_inhibitor's_fate": {"Ru(0001)": {"note": "These leave out its decomposition, which has no calculated rate.", "r²SCAN+rVV10": ["stays unless it decomposes", "stays unless it decomposes", "stays but may not fill its layer"], "rev-vdW-DF2": ["stays but may not fill its layer", "stays but may not fill its layer", "stays but may not fill its layer"], "optB88-vdW": ["stays but may not fill its layer", "stays but may not fill its layer", "stays but may not fill its layer"]}, "Si₃N₄": {"r²SCAN+rVV10": ["reacts too slowly to stay", "doesn't stay", "doesn't stay"], "rev-vdW-DF2": ["reacts too slowly to stay", "doesn't stay", "doesn't stay"], "optB88-vdW": ["reacts too slowly to stay", "doesn't stay", "doesn't stay"], "HSE06-D3(BJ)": ["doesn't stay", "doesn't stay", "doesn't stay"], "ωB97M-V": ["doesn't stay", "doesn't stay", "doesn't stay"]}}, "log10_of_the_precursor's_uptake_on_Ru(0001)_over_that_on_Si₃N₄": {"without the inhibitor": {"r²SCAN+rVV10": [24.2, 20.6, 18.1], "rev-vdW-DF2": [24.3, 20.7, 18.2], "optB88-vdW": [20.4, 17.5, 15.5], "spread": [3.9, 3.2, 2.7]}}, "at_250_C": {"the inhibitor": "By r²SCAN+rVV10, on Ru(0001) the inhibitor stays unless it decomposes, and on Si₃N₄ it doesn't stay. On Ru(0001) no rate is given for the layer's loss by heat or H₂. The film's own surface is like Ru(0001), so in this model further doses of the inhibitor would fare on the film as they do there.", "without the inhibitor": "By r²SCAN+rVV10, on Ru(0001) the precursor binds by 3.2 eV and stays, and is assumed to be taken up at every collision, which is an upper limit, as any barrier on its way in is left out. On Ru(0001) its bound state already has a bond far longer than in the gas, and so is partly reacted. On Si₃N₄ the precursor is taken up by reacting (N–H* + Ru(EtCp)₂ → N–Ru(EtCp)* + EtCpH), at under 10^-10 s⁻¹. On Si₃N₄ part of that reaction's way has no calculated top, so the rate may be too high. On Si₃N₄ that reaction may have an easier way than the one that is given, so the rate may be too low. Its calculated uptake is at least tenfold faster on Ru(0001) by all 3 methods."}}, "run_times": {"about": "Measured hours of all the calculations that this pair draws on, most of which other records share. A card is a GPU.", "programs": ["dft", "dft", "PET-MAD-S 1.6.0", "dft-python", "simple-dftd3 1.7"], "r²SCAN+rVV10": {"core_hours": 1729.15, "card_hours": 0.31}, "rev-vdW-DF2": {"core_hours": 158.44}, "optB88-vdW": {"core_hours": 144.57}, "HSE06-D3(BJ)": {"core_hours": 0.15, "card_hours": 0.05}, "ωB97M-V": {"core_hours": 0.39, "card_hours": 0.09}, "searches, and other runs": {"core_hours": 365.92, "card_hours": 0.14}}}